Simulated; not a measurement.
{"formula": "La2Co3Ga", "space_group": "Fmmm", "property": "magnetic ground state among collinear orders", "method": {"name": "r²SCAN", "program": "dft", "known_error": "On metals of V to Ni other than oxides and halides in our tests, it told rightly whether a magnet has a net moment or is an antiferromagnet in 82 of 96, made strong magnets' net moments 14% too large on average, and gave moments to 13 of 22 that have no magnetic order. Its competing phases and elements may have used any of our builds. Put on one zero, their energies agreed within 0.13 meV per atom in nine of ten, but about one magnetic run in fifty ended in another state."}, "notes": ["The moments are spins alone, and a site's is that within a sphere whose radius is about 0.4 of its atom's shortest bond.", "A label such as La2 counts that element's sites, in the structure's order.", "r²SCAN puts the magnetic metals Cr, Fe and Co too low in energy beside many of their compounds, so one that has been made can seem unstable, most of all where that element is among its competing phases.", "Plain r²SCAN's moments in the antiferromagnetic metals that we tested were about right where the measured ones are large, but 1 to 2 μB too high where those are about 2 μB or less. Plain r²SCAN also gives moments, small or large, to many metals that have no magnetic order."], "caution": "Some of these results are doubtful; see the notes after them.", "structure": {"cell": {"a": 8.126, "b": 8.626, "c": 14.167}, "sites": [["La", "8f", 0.25, 0.25, 0.25], ["La", "8h", 0, 0.2465, 0], ["Co", "8i", 0, 0, 0.1596], ["Co", "16n", 0.2375, 0, 0.0794], ["Ga", "8i", 0, 0, 0.3345]], "relaxed_in": "r²SCAN", "starting_structure": "a calculated one from the Alexandria database"}, "values": {"magnetic_order": "antiferromagnetic", "kind_of_order_is_decided_in_this_method": true, "net_moment_μB_per_formula_unit": 0.0, "site_moments_μB": {"La2": [0.07, -0.07], "Co1": [1.55, -1.55], "Co2": [1.53, -1.53], "Ga": [0.1, -0.1]}, "list_of_orders": [{"order": "the ground state's order (spins opposed in none of the Co2–Co2 pairs at 2.25 Å, none of the Co1–Co2 pairs at 4.22 Å and all of the Co2–Co2 pairs at 4.36 Å)", "energy_meV_per_magnetic_atom": -26}, {"order": "spins opposed in none of the Co2–Co2 pairs at 2.25 Å, all of the Co1–Co2 pairs at 4.22 Å and all of the Co2–Co2 pairs at 4.36 Å", "energy_meV_per_magnetic_atom": -15.5}, {"order": "spins opposed in none of the Co2–Co2 pairs at 2.25 Å, all of the Co1–Co2 pairs at 4.22 Å and none of the Co2–Co2 pairs at 4.36 Å", "energy_meV_per_magnetic_atom": -3.9}, {"order": "parallel spins", "energy_meV_per_magnetic_atom": 0}]}, "ground_state": {"method": "r²SCAN", "program": "dft", "energy_above_hull_meV_per_atom": 144}, "notes_on_the_results": {"notes": ["By their coarse meshes of k-points, the list's energies can be several meV off.", "Spins are parallel out to 4.27 Å, and opposed in all of the Co2–Co2 pairs at 4.32 Å and in none at 4.47 Å. The spins form alternating (010) layers, 4.3 Å apart.", "This is the lowest state found from 26 collinear starts. The list's distances and energies, per Co, are from rougher runs with fewer k-points, on the structure relaxed from parallel spins. With the two compared states relaxed and with the full k-points, this state lies 30 meV per Co below parallel spins. The list leaves out further states, from +69 up."]}}